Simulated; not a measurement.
{"formula": "Nd2Zn6Ge3", "space_group": "P-62m", "property": "surface energy and work function", "of": {"face": "(0 0 0 1)", "terminations": ["Zn3Ge3, with Nd2Zn3 at 2.04 Å beneath it as cut", "Nd2Zn3, with Zn3Ge3 at 2.04 Å beneath it as cut"]}, "method": {"name": "r²SCAN on a slab", "program": "our DFT code", "known_error": "In our r²SCAN tests, work functions were 0.2 eV too low on average and up to 0.7 (37 faces of 16 crystals), and five elements' mean surface energies within 21% of measurement; compounds' are untested."}, "notes": ["The surface stress is rough: in our test on one face of a metal, it went from 0.8 to 1.9 N/m with the mesh and the thickness.", "The cut breaks 12.0 Nd–Ge (3.13 Å), 12.0 Nd–Zn (3.40 Å), 12.0 Zn–Zn (2.81 Å) and 6.0 Zn–Ge (2.51 Å) bonds per nm², for the two new faces together.", "The slab's two sides differ, so its energy and stress are their means, and any pair of numbers is in the order of the terminations.", "The slab is bare and stoichiometric. A learned potential (PET-OMat) chose its cut and starting positions, from which r²SCAN relaxed it, with its middle held. A reconstruction may have been missed, and no other thickness was tried.", "The remaining notes are on the crystal's structure and ground state.", "Nd is calculated as trivalent, with its 4f electrons held in the core, so their moment and levels are left out. Its PAW file is pslibrary's, regenerated with an added f projector that was set by agreement with VASP."], "structure": {"cell": {"a": 7.597, "c": 4.081}, "sites": [["Nd", "2c", "1/3", "2/3", 0], ["Zn", "3f", 0.1884, 0, 0], ["Zn", "3g", 0.7108, 0, 0.5], ["Ge", "3g", 0.3802, 0, 0.5]], "relaxed_in": "r²SCAN", "starting_structure": "a measured one from the Crystallography Open Database", "slab": {"atoms": 33, "thickness_A": 12.2, "surface_cell": {"a": 7.6, "b": 7.6, "gamma": 120.0}}}, "values": {"mean_surface_energy_J_per_m2": 1.29, "work_function_eV": [4.94, 3.58], "mean_tensile_surface_stress_averaged_over_directions_N_per_m": 1.6, "outer_atoms_move_out_from_slab_middle_A": [{"Zn": 0.07, "Ge": 0.12}, {"Nd": -0.07, "Zn": 0.05}]}, "ground_state": {"method": "r²SCAN", "program": "our DFT code", "energy_above_hull_meV_per_atom": 0, "magnetic_order_without_4f_moments": "none"}, "run_times": {"this_property": ["The learned potential PET-OMat, first guess at the structure, which DFT may not use (11 atoms): 7 s on 4 vCPUs (AMD EPYC).", "The learned potential PET-OMat, screening and relaxations of candidate slabs, 3 runs (at most 112 atoms): from 26 s (1 face) to 2.4 min (11 faces) on 16 vCPUs, summing to 3.6 min.", "Our DFT code, r²SCAN relaxation in a fixed cell (44 atoms, 25 k-points, cell with vacuum, 6 steps): 7 s on one H100 GPU.", "Our DFT code, r²SCAN relaxation in a fixed cell, 3 runs (cell with vacuum): from 34 s (33 atoms, 25 k-points, 5 steps) to 9.8 min (88 atoms, 15 k-points, 8 steps) on 16 vCPUs, summing to 11 min.", "Our DFT code, r²SCAN single point, 4 runs: from 43 s (11 atoms, 1,024 k-points) to 5.3 min (44 atoms, 49 k-points, cell with vacuum) on 4 vCPUs, summing to 9.5 min.", "Our DFT code, r²SCAN single point, 2 runs: 9 s (22 atoms, 672 k-points) and 14 s (88 atoms, 28 k-points, cell with vacuum) on one H100 GPU.", "Our DFT code, r²SCAN single point, 2 runs (cell with vacuum): 35 s (33 atoms, 64 k-points) and 79 s (22 atoms, 112 k-points) on 16 vCPUs (Intel Xeon).", "Together these used 5.0 vCPU-hours and 30 s of an H100.", "These runs were for 4 cuts of its faces together."]}}